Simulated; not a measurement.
{"series": "A molecule breaks one of a surface atom's bonds (the etchant: HF; the surface: amorphous Si₃N₄ with 4.3 NH₂ and 4.3 NH per nm²; the site: 3; the bond: to NH₂; the atom's end groups: (NH₂); the atom's bonds to the solid: 3)", "what_changes": "the proton's relay", "about": "These values are gathered from the members' own records, and the series may have further members that aren't given here. A pair of members is compared in the methods that have both. The methods disagree on it if two put it in opposite orders, each by more than any stated margin, and it's otherwise too close to tell if one is within that margin. Signs are counted likewise. A percentage is null where the mean size is within the margin. Agreement between methods doesn't show that they're right.", "quantities": [{"quantity": "the barrier from the lowest earlier minimum on the surface to the saddle, in eV", "methods_and_checks": [{"for": ["HF", "H₂O", "NH₃"], "about": "Plane-wave PAW DFT on slabs in VASP 6.6.1, with no zero-point terms. A learned potential proposed the structures, r²SCAN+rVV10 converged them, and any other method is a single point on those. Where 17 saddles from the same search were set against experiments, mostly for small molecules on silicon and metals, r²SCAN+rVV10's energy from the gas was off by 0.38 eV on average (70% of their mean size), and too low in 16. Against seven measured activation energies of eliminations from silanes, halodisilanes and germanes in the gas, r²SCAN+rVV10 with zero-point terms was off by 0.18 eV on average (8%), and missed our mark on the changes between like reactions (0.28 eV off, or about 100% of their mean size). On those molecules ωB97M-V (7%) and CCSD(T) (5%) met our marks. The highest step of one atom's removal didn't predict the measured activation energies of eight whole etches of Si and SiO₂, and missed our mark. Three of those, all by halogens or their atoms, had a stage for which no path to a stable product was found, and the other five were off by 0.8 eV on average (about 80%). These checks, and any counts of repeated searches, are from calculations in our DFT code, another code. The quickest 26 of 28 steps that were searched afresh in both codes had the same sort of outcome, though in one a search found only a part of the path. Their r²SCAN+rVV10 barriers and other energies differed by a mean 0.018 eV (under 2%), and by at most 0.05 eV but for two reaction energies (0.13 and 0.28 eV), whose searches probably found different products. The other 2 weren't compared. RPBE has no dispersion term, so can put a state that dispersion binds, as it does a large adsorbed molecule, far too high. The methods' agreement is therefore also counted without it."}, {"for": ["a group of the surface", "none"], "about": "Plane-wave PAW DFT on slabs in VASP 6.6.1, with no zero-point terms. A learned potential proposed the structures, r²SCAN+rVV10 converged them, and any other method is a single point on those. Where 17 saddles from the same search were set against experiments, mostly for small molecules on silicon and metals, r²SCAN+rVV10's energy from the gas was off by 0.38 eV on average (70% of their mean size), and too low in 16. Against seven measured activation energies of eliminations from silanes, halodisilanes and germanes in the gas, r²SCAN+rVV10 with zero-point terms was off by 0.18 eV on average (8%), and missed our mark on the changes between like reactions (0.28 eV off, or about 100% of their mean size). On those molecules ωB97M-V (7%) and CCSD(T) (5%) met our marks. The highest step of one atom's removal didn't predict the measured activation energies of eight whole etches of Si and SiO₂, and missed our mark. Three of those, all by halogens or their atoms, had a stage for which no path to a stable product was found, and the other five were off by 0.8 eV on average (about 80%). These checks, and any counts of repeated searches, are from calculations in our DFT code, another code. The quickest 26 of 28 steps that were searched afresh in both codes had the same sort of outcome, though in one a search found only a part of the path. Their r²SCAN+rVV10 barriers and other energies differed by a mean 0.018 eV (under 2%), and by at most 0.05 eV but for two reaction energies (0.13 and 0.28 eV), whose searches probably found different products. The other 2 weren't compared. RPBE has no dispersion term, so can put a state that dispersion binds, as it does a large adsorbed molecule, far too high. The methods' agreement is therefore also counted without it. A value “on a cluster” is a hybrid's on the slab, corrected to the named method on a cluster that is cut from it, and so isn't independent of that hybrid's."}], "members": [{"member": "HF", "note": "Its own record lists a doubt. Its path starts with one bond already parted, for which no saddle was located. In its adsorbed complex a proton is shared or has passed to a base.", "r²SCAN+rVV10": 1.12, "HSE06-D3(BJ)": 1.22, "rev-vdW-DF2": 1.13, "RPBE": 1.2}, {"member": "H₂O", "note": "Only a later part of the step has a saddle."}, {"member": "NH₃", "note": "Its own record lists a doubt. Its adsorbed state has a molecule bonded to another atom than the reacting one, and a rise from there includes any release of that.", "r²SCAN+rVV10": 1.36, "HSE06-D3(BJ)": 1.48, "rev-vdW-DF2": 1.34, "RPBE": 1.41}, {"member": "a group of the surface", "note": "Its own record lists a doubt.", "r²SCAN+rVV10": 1.27, "CCSD(T) on a cluster": 1.36, "HSE06-D3(BJ)": 1.38, "rev-vdW-DF2": 1.21, "RPBE": 1.41, "ωB97M-V on a cluster": 1.34}, {"member": "none", "note": "Its own record lists a doubt.", "r²SCAN+rVV10": 1.02, "CCSD(T) on a cluster": 1.11, "HSE06-D3(BJ)": 1.12, "rev-vdW-DF2": 0.97, "RPBE": 1.16, "ωB97M-V on a cluster": 1.02}], "agreement": {"margin": 0.03, "all methods but RPBE and CCSD(T) on a cluster and ωB97M-V on a cluster": {"on_each_member's_sign": {"agree": 4, "disagree": 0}, "on_each_pair's_order": {"agree": 6, "disagree": 0}}, "all methods": {"on_each_member's_sign": {"agree": 4, "disagree": 0}, "on_each_pair's_order": {"agree": 5, "disagree": 0, "too_close_to_tell": 1}}, "HSE06-D3(BJ) against r²SCAN+rVV10": {"on_each_member's_sign": {"agree": 4, "disagree": 0}, "on_each_pair's_order": {"agree": 6, "disagree": 0}, "mean_difference": 0.107, "mean_absolute_difference_as_percent_of_the_mean_size": 9.0, "mean_absolute_difference_in_changes_between_members_as_percent_of_their_mean_size": 6.0}, "rev-vdW-DF2 against r²SCAN+rVV10": {"on_each_member's_sign": {"agree": 4, "disagree": 0}, "on_each_pair's_order": {"agree": 6, "disagree": 0}, "mean_difference": -0.03, "mean_absolute_difference_as_percent_of_the_mean_size": 2.9, "mean_absolute_difference_in_changes_between_members_as_percent_of_their_mean_size": 20.5}, "RPBE against r²SCAN+rVV10": {"on_each_member's_sign": {"agree": 4, "disagree": 0}, "on_each_pair's_order": {"agree": 5, "disagree": 0, "too_close_to_tell": 1}, "mean_difference": 0.102, "mean_absolute_difference_as_percent_of_the_mean_size": 8.6, "mean_absolute_difference_in_changes_between_members_as_percent_of_their_mean_size": 28.2}, "CCSD(T) on a cluster against r²SCAN+rVV10": {"on_each_member's_sign": {"agree": 2, "disagree": 0}, "on_each_pair's_order": {"agree": 1, "disagree": 0}, "mean_difference": 0.09, "mean_absolute_difference_as_percent_of_the_mean_size": 7.9, "mean_absolute_difference_in_changes_between_members_as_percent_of_their_mean_size": 0.0}, "ωB97M-V on a cluster against r²SCAN+rVV10": {"on_each_member's_sign": {"agree": 2, "disagree": 0}, "on_each_pair's_order": {"agree": 1, "disagree": 0}, "mean_difference": 0.035, "mean_absolute_difference_as_percent_of_the_mean_size": 3.1, "mean_absolute_difference_in_changes_between_members_as_percent_of_their_mean_size": 28.0}}}, {"quantity": "the largest rise on the whole way from the reactants to the products, any desorption included, in eV", "methods_and_checks": [{"for": ["HF", "H₂O", "NH₃"], "about": "Plane-wave PAW DFT on slabs in VASP 6.6.1, with no zero-point terms. A learned potential proposed the structures, r²SCAN+rVV10 converged them, and any other method is a single point on those. Where 17 saddles from the same search were set against experiments, mostly for small molecules on silicon and metals, r²SCAN+rVV10's energy from the gas was off by 0.38 eV on average (70% of their mean size), and too low in 16. Against seven measured activation energies of eliminations from silanes, halodisilanes and germanes in the gas, r²SCAN+rVV10 with zero-point terms was off by 0.18 eV on average (8%), and missed our mark on the changes between like reactions (0.28 eV off, or about 100% of their mean size). On those molecules ωB97M-V (7%) and CCSD(T) (5%) met our marks. The highest step of one atom's removal didn't predict the measured activation energies of eight whole etches of Si and SiO₂, and missed our mark. Three of those, all by halogens or their atoms, had a stage for which no path to a stable product was found, and the other five were off by 0.8 eV on average (about 80%). These checks, and any counts of repeated searches, are from calculations in our DFT code, another code. The quickest 26 of 28 steps that were searched afresh in both codes had the same sort of outcome, though in one a search found only a part of the path. Their r²SCAN+rVV10 barriers and other energies differed by a mean 0.018 eV (under 2%), and by at most 0.05 eV but for two reaction energies (0.13 and 0.28 eV), whose searches probably found different products. The other 2 weren't compared. RPBE has no dispersion term, so can put a state that dispersion binds, as it does a large adsorbed molecule, far too high. The methods' agreement is therefore also counted without it."}, {"for": ["a group of the surface", "none"], "about": "Plane-wave PAW DFT on slabs in VASP 6.6.1, with no zero-point terms. A learned potential proposed the structures, r²SCAN+rVV10 converged them, and any other method is a single point on those. Where 17 saddles from the same search were set against experiments, mostly for small molecules on silicon and metals, r²SCAN+rVV10's energy from the gas was off by 0.38 eV on average (70% of their mean size), and too low in 16. Against seven measured activation energies of eliminations from silanes, halodisilanes and germanes in the gas, r²SCAN+rVV10 with zero-point terms was off by 0.18 eV on average (8%), and missed our mark on the changes between like reactions (0.28 eV off, or about 100% of their mean size). On those molecules ωB97M-V (7%) and CCSD(T) (5%) met our marks. The highest step of one atom's removal didn't predict the measured activation energies of eight whole etches of Si and SiO₂, and missed our mark. Three of those, all by halogens or their atoms, had a stage for which no path to a stable product was found, and the other five were off by 0.8 eV on average (about 80%). These checks, and any counts of repeated searches, are from calculations in our DFT code, another code. The quickest 26 of 28 steps that were searched afresh in both codes had the same sort of outcome, though in one a search found only a part of the path. Their r²SCAN+rVV10 barriers and other energies differed by a mean 0.018 eV (under 2%), and by at most 0.05 eV but for two reaction energies (0.13 and 0.28 eV), whose searches probably found different products. The other 2 weren't compared. RPBE has no dispersion term, so can put a state that dispersion binds, as it does a large adsorbed molecule, far too high. The methods' agreement is therefore also counted without it. A value “on a cluster” is a hybrid's on the slab, corrected to the named method on a cluster that is cut from it, and so isn't independent of that hybrid's."}], "members": [{"member": "HF", "note": "Its own record lists a doubt. Its path starts with one bond already parted, for which no saddle was located. In its adsorbed complex a proton is shared or has passed to a base.", "r²SCAN+rVV10": 1.12, "HSE06-D3(BJ)": 1.22, "rev-vdW-DF2": 1.13, "RPBE": 1.2}, {"member": "H₂O", "note": "Only a later part of the step has a saddle."}, {"member": "NH₃", "note": "Its own record lists a doubt. Its adsorbed state has a molecule bonded to another atom than the reacting one, and a rise from there includes any release of that.", "r²SCAN+rVV10": 1.36, "HSE06-D3(BJ)": 1.48, "rev-vdW-DF2": 1.34, "RPBE": 1.41}, {"member": "a group of the surface", "note": "Its own record lists a doubt.", "r²SCAN+rVV10": 1.27, "CCSD(T) on a cluster": 1.36, "HSE06-D3(BJ)": 1.38, "rev-vdW-DF2": 1.21, "RPBE": 1.41, "ωB97M-V on a cluster": 1.34}, {"member": "none", "note": "Its own record lists a doubt.", "r²SCAN+rVV10": 1.02, "CCSD(T) on a cluster": 1.11, "HSE06-D3(BJ)": 1.12, "rev-vdW-DF2": 0.97, "RPBE": 1.16, "ωB97M-V on a cluster": 1.02}], "agreement": {"margin": 0.03, "all methods but RPBE and CCSD(T) on a cluster and ωB97M-V on a cluster": {"on_each_member's_sign": {"agree": 4, "disagree": 0}, "on_each_pair's_order": {"agree": 6, "disagree": 0}}, "all methods": {"on_each_member's_sign": {"agree": 4, "disagree": 0}, "on_each_pair's_order": {"agree": 5, "disagree": 0, "too_close_to_tell": 1}}, "HSE06-D3(BJ) against r²SCAN+rVV10": {"on_each_member's_sign": {"agree": 4, "disagree": 0}, "on_each_pair's_order": {"agree": 6, "disagree": 0}, "mean_difference": 0.107, "mean_absolute_difference_as_percent_of_the_mean_size": 9.0, "mean_absolute_difference_in_changes_between_members_as_percent_of_their_mean_size": 6.0}, "rev-vdW-DF2 against r²SCAN+rVV10": {"on_each_member's_sign": {"agree": 4, "disagree": 0}, "on_each_pair's_order": {"agree": 6, "disagree": 0}, "mean_difference": -0.03, "mean_absolute_difference_as_percent_of_the_mean_size": 2.9, "mean_absolute_difference_in_changes_between_members_as_percent_of_their_mean_size": 20.5}, "RPBE against r²SCAN+rVV10": {"on_each_member's_sign": {"agree": 4, "disagree": 0}, "on_each_pair's_order": {"agree": 5, "disagree": 0, "too_close_to_tell": 1}, "mean_difference": 0.102, "mean_absolute_difference_as_percent_of_the_mean_size": 8.6, "mean_absolute_difference_in_changes_between_members_as_percent_of_their_mean_size": 28.2}, "CCSD(T) on a cluster against r²SCAN+rVV10": {"on_each_member's_sign": {"agree": 2, "disagree": 0}, "on_each_pair's_order": {"agree": 1, "disagree": 0}, "mean_difference": 0.09, "mean_absolute_difference_as_percent_of_the_mean_size": 7.9, "mean_absolute_difference_in_changes_between_members_as_percent_of_their_mean_size": 0.0}, "ωB97M-V on a cluster against r²SCAN+rVV10": {"on_each_member's_sign": {"agree": 2, "disagree": 0}, "on_each_pair's_order": {"agree": 1, "disagree": 0}, "mean_difference": 0.035, "mean_absolute_difference_as_percent_of_the_mean_size": 3.1, "mean_absolute_difference_in_changes_between_members_as_percent_of_their_mean_size": 28.0}}}, {"quantity": "the saddle's energy from the gas, in eV", "methods_and_checks": [{"for": ["HF", "H₂O", "NH₃"], "about": "Plane-wave PAW DFT on slabs in VASP 6.6.1, with no zero-point terms. A learned potential proposed the structures, r²SCAN+rVV10 converged them, and any other method is a single point on those. Where 17 saddles from the same search were set against experiments, mostly for small molecules on silicon and metals, r²SCAN+rVV10's energy from the gas was off by 0.38 eV on average (70% of their mean size), and too low in 16. Against seven measured activation energies of eliminations from silanes, halodisilanes and germanes in the gas, r²SCAN+rVV10 with zero-point terms was off by 0.18 eV on average (8%), and missed our mark on the changes between like reactions (0.28 eV off, or about 100% of their mean size). On those molecules ωB97M-V (7%) and CCSD(T) (5%) met our marks. The highest step of one atom's removal didn't predict the measured activation energies of eight whole etches of Si and SiO₂, and missed our mark. Three of those, all by halogens or their atoms, had a stage for which no path to a stable product was found, and the other five were off by 0.8 eV on average (about 80%). These checks, and any counts of repeated searches, are from calculations in our DFT code, another code. The quickest 26 of 28 steps that were searched afresh in both codes had the same sort of outcome, though in one a search found only a part of the path. Their r²SCAN+rVV10 barriers and other energies differed by a mean 0.018 eV (under 2%), and by at most 0.05 eV but for two reaction energies (0.13 and 0.28 eV), whose searches probably found different products. The other 2 weren't compared. RPBE has no dispersion term, so can put a state that dispersion binds, as it does a large adsorbed molecule, far too high. The methods' agreement is therefore also counted without it."}, {"for": ["a group of the surface", "none"], "about": "Plane-wave PAW DFT on slabs in VASP 6.6.1, with no zero-point terms. A learned potential proposed the structures, r²SCAN+rVV10 converged them, and any other method is a single point on those. Where 17 saddles from the same search were set against experiments, mostly for small molecules on silicon and metals, r²SCAN+rVV10's energy from the gas was off by 0.38 eV on average (70% of their mean size), and too low in 16. Against seven measured activation energies of eliminations from silanes, halodisilanes and germanes in the gas, r²SCAN+rVV10 with zero-point terms was off by 0.18 eV on average (8%), and missed our mark on the changes between like reactions (0.28 eV off, or about 100% of their mean size). On those molecules ωB97M-V (7%) and CCSD(T) (5%) met our marks. The highest step of one atom's removal didn't predict the measured activation energies of eight whole etches of Si and SiO₂, and missed our mark. Three of those, all by halogens or their atoms, had a stage for which no path to a stable product was found, and the other five were off by 0.8 eV on average (about 80%). These checks, and any counts of repeated searches, are from calculations in our DFT code, another code. The quickest 26 of 28 steps that were searched afresh in both codes had the same sort of outcome, though in one a search found only a part of the path. Their r²SCAN+rVV10 barriers and other energies differed by a mean 0.018 eV (under 2%), and by at most 0.05 eV but for two reaction energies (0.13 and 0.28 eV), whose searches probably found different products. The other 2 weren't compared. RPBE has no dispersion term, so can put a state that dispersion binds, as it does a large adsorbed molecule, far too high. The methods' agreement is therefore also counted without it. A value “on a cluster” is a hybrid's on the slab, corrected to the named method on a cluster that is cut from it, and so isn't independent of that hybrid's."}], "members": [{"member": "HF", "note": "Its own record lists a doubt. Its path starts with one bond already parted, for which no saddle was located. In its adsorbed complex a proton is shared or has passed to a base.", "r²SCAN+rVV10": -0.81, "HSE06-D3(BJ)": -0.56, "rev-vdW-DF2": -0.71, "RPBE": 0.04}, {"member": "H₂O", "note": "Only a later part of the step has a saddle."}, {"member": "NH₃", "note": "Its own record lists a doubt. Its adsorbed state has a molecule bonded to another atom than the reacting one, and a rise from there includes any release of that.", "r²SCAN+rVV10": -0.33, "HSE06-D3(BJ)": -0.11, "rev-vdW-DF2": -0.28, "RPBE": 0.67}, {"member": "a group of the surface", "note": "Its own record lists a doubt.", "r²SCAN+rVV10": 0.26, "CCSD(T) on a cluster": 0.54, "HSE06-D3(BJ)": 0.44, "rev-vdW-DF2": 0.24, "RPBE": 0.77, "ωB97M-V on a cluster": 0.47}, {"member": "none", "note": "Its own record lists a doubt.", "r²SCAN+rVV10": 0.01, "CCSD(T) on a cluster": 0.27, "HSE06-D3(BJ)": 0.17, "rev-vdW-DF2": 0.0, "RPBE": 0.52, "ωB97M-V on a cluster": 0.14}], "agreement": {"margin": 0.03, "all methods but RPBE and CCSD(T) on a cluster and ωB97M-V on a cluster": {"on_each_member's_sign": {"agree": 3, "disagree": 0, "too_close_to_tell": 1}, "on_each_pair's_order": {"agree": 6, "disagree": 0}}, "all methods": {"on_each_member's_sign": {"agree": 1, "disagree": 2, "too_close_to_tell": 1}, "on_each_pair's_order": {"agree": 5, "disagree": 1}}, "HSE06-D3(BJ) against r²SCAN+rVV10": {"on_each_member's_sign": {"agree": 3, "disagree": 0, "too_close_to_tell": 1}, "on_each_pair's_order": {"agree": 6, "disagree": 0}, "mean_difference": 0.203, "mean_absolute_difference_as_percent_of_the_mean_size": 57.4, "mean_absolute_difference_in_changes_between_members_as_percent_of_their_mean_size": 8.7}, "rev-vdW-DF2 against r²SCAN+rVV10": {"on_each_member's_sign": {"agree": 3, "disagree": 0, "too_close_to_tell": 1}, "on_each_pair's_order": {"agree": 6, "disagree": 0}, "mean_difference": 0.03, "mean_absolute_difference_as_percent_of_the_mean_size": 12.8, "mean_absolute_difference_in_changes_between_members_as_percent_of_their_mean_size": 11.8}, "RPBE against r²SCAN+rVV10": {"on_each_member's_sign": {"agree": 1, "disagree": 2, "too_close_to_tell": 1}, "on_each_pair's_order": {"agree": 5, "disagree": 1}, "mean_difference": 0.718, "mean_absolute_difference_as_percent_of_the_mean_size": 203.5, "mean_absolute_difference_in_changes_between_members_as_percent_of_their_mean_size": 51.0}, "CCSD(T) on a cluster against r²SCAN+rVV10": {"on_each_member's_sign": {"agree": 1, "disagree": 0, "too_close_to_tell": 1}, "on_each_pair's_order": {"agree": 1, "disagree": 0}, "mean_difference": 0.27, "mean_absolute_difference_as_percent_of_the_mean_size": 200.0, "mean_absolute_difference_in_changes_between_members_as_percent_of_their_mean_size": 8.0}, "ωB97M-V on a cluster against r²SCAN+rVV10": {"on_each_member's_sign": {"agree": 1, "disagree": 0, "too_close_to_tell": 1}, "on_each_pair's_order": {"agree": 1, "disagree": 0}, "mean_difference": 0.17, "mean_absolute_difference_as_percent_of_the_mean_size": 125.9, "mean_absolute_difference_in_changes_between_members_as_percent_of_their_mean_size": 32.0}}}, {"quantity": "the adsorption energy, in eV", "methods_and_checks": [{"for": ["HF", "H₂O", "NH₃"], "about": "Plane-wave PAW DFT on slabs in VASP 6.6.1, with no zero-point terms. A learned potential proposed the structures, r²SCAN+rVV10 converged them, and any other method is a single point on those. Where 17 saddles from the same search were set against experiments, mostly for small molecules on silicon and metals, r²SCAN+rVV10's energy from the gas was off by 0.38 eV on average (70% of their mean size), and too low in 16. Against seven measured activation energies of eliminations from silanes, halodisilanes and germanes in the gas, r²SCAN+rVV10 with zero-point terms was off by 0.18 eV on average (8%), and missed our mark on the changes between like reactions (0.28 eV off, or about 100% of their mean size). On those molecules ωB97M-V (7%) and CCSD(T) (5%) met our marks. The highest step of one atom's removal didn't predict the measured activation energies of eight whole etches of Si and SiO₂, and missed our mark. Three of those, all by halogens or their atoms, had a stage for which no path to a stable product was found, and the other five were off by 0.8 eV on average (about 80%). These checks, and any counts of repeated searches, are from calculations in our DFT code, another code. The quickest 26 of 28 steps that were searched afresh in both codes had the same sort of outcome, though in one a search found only a part of the path. Their r²SCAN+rVV10 barriers and other energies differed by a mean 0.018 eV (under 2%), and by at most 0.05 eV but for two reaction energies (0.13 and 0.28 eV), whose searches probably found different products. The other 2 weren't compared. RPBE has no dispersion term, so can put a state that dispersion binds, as it does a large adsorbed molecule, far too high. The methods' agreement is therefore also counted without it."}, {"for": ["a group of the surface", "none"], "about": "Plane-wave PAW DFT on slabs in VASP 6.6.1, with no zero-point terms. A learned potential proposed the structures, r²SCAN+rVV10 converged them, and any other method is a single point on those. Where 17 saddles from the same search were set against experiments, mostly for small molecules on silicon and metals, r²SCAN+rVV10's energy from the gas was off by 0.38 eV on average (70% of their mean size), and too low in 16. Against seven measured activation energies of eliminations from silanes, halodisilanes and germanes in the gas, r²SCAN+rVV10 with zero-point terms was off by 0.18 eV on average (8%), and missed our mark on the changes between like reactions (0.28 eV off, or about 100% of their mean size). On those molecules ωB97M-V (7%) and CCSD(T) (5%) met our marks. The highest step of one atom's removal didn't predict the measured activation energies of eight whole etches of Si and SiO₂, and missed our mark. Three of those, all by halogens or their atoms, had a stage for which no path to a stable product was found, and the other five were off by 0.8 eV on average (about 80%). These checks, and any counts of repeated searches, are from calculations in our DFT code, another code. The quickest 26 of 28 steps that were searched afresh in both codes had the same sort of outcome, though in one a search found only a part of the path. Their r²SCAN+rVV10 barriers and other energies differed by a mean 0.018 eV (under 2%), and by at most 0.05 eV but for two reaction energies (0.13 and 0.28 eV), whose searches probably found different products. The other 2 weren't compared. RPBE has no dispersion term, so can put a state that dispersion binds, as it does a large adsorbed molecule, far too high. The methods' agreement is therefore also counted without it. A value “on a cluster” is a hybrid's on the slab, corrected to the named method on a cluster that is cut from it, and so isn't independent of that hybrid's."}], "members": [{"member": "HF", "note": "Its own record lists a doubt. Its path starts with one bond already parted, for which no saddle was located. In its adsorbed complex a proton is shared or has passed to a base.", "r²SCAN+rVV10": -1.93, "HSE06-D3(BJ)": -1.78, "rev-vdW-DF2": -1.84, "RPBE": -1.16}, {"member": "H₂O", "note": "Its own record lists a doubt. Its path starts with one bond already parted, for which no saddle was located.", "r²SCAN+rVV10": -1.69, "HSE06-D3(BJ)": -1.6, "rev-vdW-DF2": -1.58, "RPBE": -0.73}, {"member": "NH₃", "note": "Its own record lists a doubt. Its adsorbed state has a molecule bonded to another atom than the reacting one, and a rise from there includes any release of that.", "r²SCAN+rVV10": -1.69, "HSE06-D3(BJ)": -1.59, "rev-vdW-DF2": -1.62, "RPBE": -0.74}, {"member": "a group of the surface", "note": "Its own record lists a doubt.", "r²SCAN+rVV10": -1.01, "CCSD(T) on a cluster": -0.83, "HSE06-D3(BJ)": -0.94, "rev-vdW-DF2": -0.97, "RPBE": -0.64, "ωB97M-V on a cluster": -0.87}, {"member": "none", "note": "Its own record lists a doubt.", "r²SCAN+rVV10": -1.01, "CCSD(T) on a cluster": -0.83, "HSE06-D3(BJ)": -0.94, "rev-vdW-DF2": -0.97, "RPBE": -0.65, "ωB97M-V on a cluster": -0.88}], "agreement": {"margin": 0.03, "all methods but RPBE and CCSD(T) on a cluster and ωB97M-V on a cluster": {"on_each_member's_sign": {"agree": 5, "disagree": 0}, "on_each_pair's_order": {"agree": 8, "disagree": 0, "too_close_to_tell": 2}}, "all methods": {"on_each_member's_sign": {"agree": 5, "disagree": 0}, "on_each_pair's_order": {"agree": 8, "disagree": 0, "too_close_to_tell": 2}}, "HSE06-D3(BJ) against r²SCAN+rVV10": {"on_each_member's_sign": {"agree": 5, "disagree": 0}, "on_each_pair's_order": {"agree": 8, "disagree": 0, "too_close_to_tell": 2}, "mean_difference": 0.096, "mean_absolute_difference_as_percent_of_the_mean_size": 6.5, "mean_absolute_difference_in_changes_between_members_as_percent_of_their_mean_size": 7.5}, "rev-vdW-DF2 against r²SCAN+rVV10": {"on_each_member's_sign": {"agree": 5, "disagree": 0}, "on_each_pair's_order": {"agree": 8, "disagree": 0, "too_close_to_tell": 2}, "mean_difference": 0.07, "mean_absolute_difference_as_percent_of_the_mean_size": 4.8, "mean_absolute_difference_in_changes_between_members_as_percent_of_their_mean_size": 7.5}, "RPBE against r²SCAN+rVV10": {"on_each_member's_sign": {"agree": 5, "disagree": 0}, "on_each_pair's_order": {"agree": 8, "disagree": 0, "too_close_to_tell": 2}, "mean_difference": 0.682, "mean_absolute_difference_as_percent_of_the_mean_size": 46.5, "mean_absolute_difference_in_changes_between_members_as_percent_of_their_mean_size": 70.6}, "CCSD(T) on a cluster against r²SCAN+rVV10": {"on_each_member's_sign": {"agree": 2, "disagree": 0}, "on_each_pair's_order": {"agree": 0, "disagree": 0, "too_close_to_tell": 1}, "mean_difference": 0.18, "mean_absolute_difference_as_percent_of_the_mean_size": 17.8, "mean_absolute_difference_in_changes_between_members_as_percent_of_their_mean_size": null}, "ωB97M-V on a cluster against r²SCAN+rVV10": {"on_each_member's_sign": {"agree": 2, "disagree": 0}, "on_each_pair's_order": {"agree": 0, "disagree": 0, "too_close_to_tell": 1}, "mean_difference": 0.135, "mean_absolute_difference_as_percent_of_the_mean_size": 13.4, "mean_absolute_difference_in_changes_between_members_as_percent_of_their_mean_size": null}}}, {"quantity": "the reaction energy, in eV", "methods_and_checks": [{"for": ["HF", "H₂O", "NH₃"], "about": "Plane-wave PAW DFT on slabs in VASP 6.6.1, with no zero-point terms. A learned potential proposed the structures, r²SCAN+rVV10 converged them, and any other method is a single point on those. Where 17 saddles from the same search were set against experiments, mostly for small molecules on silicon and metals, r²SCAN+rVV10's energy from the gas was off by 0.38 eV on average (70% of their mean size), and too low in 16. Against seven measured activation energies of eliminations from silanes, halodisilanes and germanes in the gas, r²SCAN+rVV10 with zero-point terms was off by 0.18 eV on average (8%), and missed our mark on the changes between like reactions (0.28 eV off, or about 100% of their mean size). On those molecules ωB97M-V (7%) and CCSD(T) (5%) met our marks. The highest step of one atom's removal didn't predict the measured activation energies of eight whole etches of Si and SiO₂, and missed our mark. Three of those, all by halogens or their atoms, had a stage for which no path to a stable product was found, and the other five were off by 0.8 eV on average (about 80%). These checks, and any counts of repeated searches, are from calculations in our DFT code, another code. The quickest 26 of 28 steps that were searched afresh in both codes had the same sort of outcome, though in one a search found only a part of the path. Their r²SCAN+rVV10 barriers and other energies differed by a mean 0.018 eV (under 2%), and by at most 0.05 eV but for two reaction energies (0.13 and 0.28 eV), whose searches probably found different products. The other 2 weren't compared. RPBE has no dispersion term, so can put a state that dispersion binds, as it does a large adsorbed molecule, far too high. The methods' agreement is therefore also counted without it. A relay comes back unchanged, so it can't change this energy. Any differences here only show which forms of the surface and the product each case's search found."}, {"for": ["a group of the surface", "none"], "about": "Plane-wave PAW DFT on slabs in VASP 6.6.1, with no zero-point terms. A learned potential proposed the structures, r²SCAN+rVV10 converged them, and any other method is a single point on those. Where 17 saddles from the same search were set against experiments, mostly for small molecules on silicon and metals, r²SCAN+rVV10's energy from the gas was off by 0.38 eV on average (70% of their mean size), and too low in 16. Against seven measured activation energies of eliminations from silanes, halodisilanes and germanes in the gas, r²SCAN+rVV10 with zero-point terms was off by 0.18 eV on average (8%), and missed our mark on the changes between like reactions (0.28 eV off, or about 100% of their mean size). On those molecules ωB97M-V (7%) and CCSD(T) (5%) met our marks. The highest step of one atom's removal didn't predict the measured activation energies of eight whole etches of Si and SiO₂, and missed our mark. Three of those, all by halogens or their atoms, had a stage for which no path to a stable product was found, and the other five were off by 0.8 eV on average (about 80%). These checks, and any counts of repeated searches, are from calculations in our DFT code, another code. The quickest 26 of 28 steps that were searched afresh in both codes had the same sort of outcome, though in one a search found only a part of the path. Their r²SCAN+rVV10 barriers and other energies differed by a mean 0.018 eV (under 2%), and by at most 0.05 eV but for two reaction energies (0.13 and 0.28 eV), whose searches probably found different products. The other 2 weren't compared. RPBE has no dispersion term, so can put a state that dispersion binds, as it does a large adsorbed molecule, far too high. The methods' agreement is therefore also counted without it. A value “on a cluster” is a hybrid's on the slab, corrected to the named method on a cluster that is cut from it, and so isn't independent of that hybrid's. A relay comes back unchanged, so it can't change this energy. Any differences here only show which forms of the surface and the product each case's search found."}], "members": [{"member": "HF", "note": "Its own record lists a doubt. In its adsorbed complex a proton is shared or has passed to a base.", "r²SCAN+rVV10": -1.06, "HSE06-D3(BJ)": -0.95, "rev-vdW-DF2": -0.98, "RPBE": -1.18}, {"member": "H₂O", "note": "Its own record lists a doubt.", "r²SCAN+rVV10": -1.06, "HSE06-D3(BJ)": -0.95, "rev-vdW-DF2": -0.98, "RPBE": -1.18}, {"member": "NH₃", "note": "Its own record lists a doubt. Its adsorbed state has a molecule bonded to another atom than the reacting one, and a rise from there includes any release of that.", "r²SCAN+rVV10": -1.06, "HSE06-D3(BJ)": -0.95, "rev-vdW-DF2": -0.98, "RPBE": -1.18}, {"member": "a group of the surface", "note": "Its own record lists a doubt.", "r²SCAN+rVV10": -1.06, "CCSD(T) on a cluster": -1.0, "HSE06-D3(BJ)": -0.95, "rev-vdW-DF2": -0.98, "RPBE": -1.18, "ωB97M-V on a cluster": -1.0}, {"member": "none", "note": "Its own record lists a doubt.", "r²SCAN+rVV10": -1.06, "CCSD(T) on a cluster": -0.99, "HSE06-D3(BJ)": -0.95, "rev-vdW-DF2": -0.98, "RPBE": -1.18, "ωB97M-V on a cluster": -1.0}], "agreement": {"margin": 0.03, "all methods but RPBE and CCSD(T) on a cluster and ωB97M-V on a cluster": {"on_each_member's_sign": {"agree": 5, "disagree": 0}, "on_each_pair's_order": {"agree": 0, "disagree": 0, "too_close_to_tell": 10}}, "all methods": {"on_each_member's_sign": {"agree": 5, "disagree": 0}, "on_each_pair's_order": {"agree": 0, "disagree": 0, "too_close_to_tell": 10}}, "HSE06-D3(BJ) against r²SCAN+rVV10": {"on_each_member's_sign": {"agree": 5, "disagree": 0}, "on_each_pair's_order": {"agree": 0, "disagree": 0, "too_close_to_tell": 10}, "mean_difference": 0.11, "mean_absolute_difference_as_percent_of_the_mean_size": 10.4, "mean_absolute_difference_in_changes_between_members_as_percent_of_their_mean_size": null}, "rev-vdW-DF2 against r²SCAN+rVV10": {"on_each_member's_sign": {"agree": 5, "disagree": 0}, "on_each_pair's_order": {"agree": 0, "disagree": 0, "too_close_to_tell": 10}, "mean_difference": 0.08, "mean_absolute_difference_as_percent_of_the_mean_size": 7.5, "mean_absolute_difference_in_changes_between_members_as_percent_of_their_mean_size": null}, "RPBE against r²SCAN+rVV10": {"on_each_member's_sign": {"agree": 5, "disagree": 0}, "on_each_pair's_order": {"agree": 0, "disagree": 0, "too_close_to_tell": 10}, "mean_difference": -0.12, "mean_absolute_difference_as_percent_of_the_mean_size": 11.3, "mean_absolute_difference_in_changes_between_members_as_percent_of_their_mean_size": null}, "CCSD(T) on a cluster against r²SCAN+rVV10": {"on_each_member's_sign": {"agree": 2, "disagree": 0}, "on_each_pair's_order": {"agree": 0, "disagree": 0, "too_close_to_tell": 1}, "mean_difference": 0.065, "mean_absolute_difference_as_percent_of_the_mean_size": 6.1, "mean_absolute_difference_in_changes_between_members_as_percent_of_their_mean_size": null}, "ωB97M-V on a cluster against r²SCAN+rVV10": {"on_each_member's_sign": {"agree": 2, "disagree": 0}, "on_each_pair's_order": {"agree": 0, "disagree": 0, "too_close_to_tell": 1}, "mean_difference": 0.06, "mean_absolute_difference_as_percent_of_the_mean_size": 5.7, "mean_absolute_difference_in_changes_between_members_as_percent_of_their_mean_size": null}}}]}